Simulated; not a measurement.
{"formula": "Sr4BiSbO", "space_group": "I4mm", "property": "surface energy and band edges", "of": {"face": "(1 1 0)", "termination": "half a plane of Sr, with Sr2BiSbO at 1.76 Å beneath it as cut"}, "method": {"name": "r²SCAN+rVV10 on a slab, with HSE06 for the band edges that are marked so", "program": "dft", "known_error": "In our tests on ten faces, ionisation energies were on average 0.4 eV off in HSE06 and 0.8 in r²SCAN, and up to 1.1 and 1.7 too low (MgO), and seven faces' affinities 0.3 and 0.4 eV off on average, and up to 0.9 and 1.2; the surface energy is untested."}, "notes": ["The band edges are the crystal's own, and leave out the face's states in the gap.", "The cut leaves half of one plane on each side, and a face that ends in a whole plane can have very different values.", "The cut breaks 6.5 Sr–Bi (3.50 to 3.57 Å), 6.5 Sr–Sb (3.43 to 3.54 Å) and 3.3 Sr–O (2.49 Å) bonds per nm², for the two new faces together.", "The slab is bare and stoichiometric. A learned potential (PET-OMat) chose its cut and starting positions, from which r²SCAN+rVV10 relaxed it, with its middle held. A reconstruction may have been missed.", "The remaining notes are on the crystal's structure and ground state.", "Without spin–orbit coupling, the gap in r²SCAN+rVV10 of a compound of Pb, Bi or Po can be far wider than the real one, as it is in PbTe and Bi₂Te₃.", "With spin–orbit coupling a gap in r²SCAN+rVV10 is usually too narrow, so it needn't be nearer the real one than the gap without."], "caution": "Some of these results are doubtful; see the notes after them.", "structure": {"cell": {"a": 4.967, "c": 17.503}, "sites": [["Sr", "2a", 0, 0, 0], ["Sr", "2a", 0, 0, 0.3391], ["Sr", "4b", 0, 0.5, 0.1612], ["Bi", "2a", 0, 0, 0.8021], ["Sb", "2a", 0, 0, 0.5263], ["O", "2a", 0, 0, 0.1493]], "relaxed_in": "r²SCAN+rVV10", "starting_structure": "a calculated one, made by putting other elements into a structure from the Materials Project or the Crystallography Open Database and relaxing it with the learned potential PET-OMat", "slab": {"atoms": 42, "thickness_A": 21.1, "surface_cell": {"a": 7.03, "b": 9.43, "gamma": 111.9}}}, "values": {"surface_energy_J_per_m2": 0.75, "ionisation_energy_eV": 2.51, "electron_affinity_eV": 1.21, "ionisation_energy_hse06_eV": 2.57, "electron_affinity_hse06_eV": 1.05, "gap_at_face_eV": 1.16, "empty_surface_states_below_conduction_bottom_eV": 0.14, "tensile_surface_stress_averaged_over_directions_N_per_m": 0.3, "outer_atoms_move_out_from_slab_middle_A": {"Sr": -0.24}}, "ground_state": {"method": "r²SCAN+rVV10", "program": "dft", "energy_above_hull_meV_per_atom": 0, "magnetic_order": "none"}, "notes_on_the_results": {"notes": ["The lowest of the face's empty states lies only 1.35 eV under the vacuum level, and so may reach well outside the face.", "The values leave out spin–orbit coupling, which takes the crystal's gap from 1.30 to 0.93 eV, and can move both band edges."]}, "run_times": {"this_property": ["The learned potential PET-OMat, first guess at the structure, which DFT may not use (7 atoms): 6 s on 4 vCPUs (AMD EPYC).", "The learned potential PET-OMat, screening and relaxations of candidate slabs, 4 runs (at most 128 atoms): from 42 s (1 face) to 2.6 min (13 faces) on 16 vCPUs (AMD EPYC), summing to 5.3 min.", "r²SCAN+rVV10 single point, 9 runs: from 8 s (7 atoms, 63 k-points) to 29 s (14 atoms, 96 k-points) on 4 vCPUs (AMD EPYC), summing to 2.9 min.", "r²SCAN+rVV10 single point, 20 runs: from 15 s (28 atoms, 9 k-points, cell with vacuum) to 3.7 min (56 atoms, 33 k-points, cell with vacuum) on 16 vCPUs, summing to 28 min.", "r²SCAN+rVV10 relaxation in a fixed cell, 8 runs (cell with vacuum): from 19 s (21 atoms, 8 k-points, 6 steps) to 2.8 min (70 atoms, 10 k-points, 8 steps) on 16 vCPUs, summing to 9.9 min.", "r²SCAN+rVV10 single point with band energies, 3 runs (cell with vacuum): from 52 s (42 atoms, 9 k-points, bands at 17 k-points) to 3.7 min (70 atoms, 12 k-points, bands at 13 k-points) on 16 vCPUs (AMD EPYC), summing to 5.9 min.", "r²SCAN+rVV10 single point with band energies, 2 runs (7 atoms, bands at 1 k-point): 6 s (64 k-points) and 7 s (75 k-points) on 4 vCPUs (AMD EPYC).", "HSE06 single point (7 atoms, 64 k-points): 12 s on 16 vCPUs (AMD EPYC).", "HSE06 single point (28 atoms, 4 k-points, cell with vacuum): 31 s on 16 vCPUs (AMD EPYC).", "Together these used 14 vCPU-hours.", "These runs were for 6 cuts of its faces together."]}}